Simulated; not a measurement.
{"formula": "Ba8PtAg2Au", "space_group": "P2/m", "property": "Mössbauer parameters", "of": {"nucleus": "197Au"}, "method": {"name": "r²SCAN", "program": "dft", "known_error": "Those of linear gold(I) were 11 to 38% too small, and those of square-planar gold(III) up to 1.9 mm/s off, most of all where the measured one is near zero."}, "notes": ["Spin–orbit coupling is left out, which can move the gradients at and beside Pt and Au. In our tests it moved some heavy elements' by next to nothing, and Bi's in Bi₂Se₃ by over half.", "Where the asymmetry is near 1, the signs and Vzz's axis say little.", "The line was fitted to shifts from −1.47 to +2.45 mm/s, so one outside that range may be further off."], "structure": {"cell": {"a": 7.713, "b": 9.65, "c": 7.922, "beta": 90.04}, "sites": [["Ba", "2m", 0.262, 0, 0.6933], ["Ba", "2n", 0.2725, 0.5, 0.6825], ["Ba", "4o", 0.2156, 0.2397, 0.1724], ["Pt", "1a", 0, 0, 0], ["Ag", "2l", 0.5, 0.2456, 0.5], ["Au", "1b", 0, 0.5, 0]], "relaxed_in": "r²SCAN", "starting_structure": "a calculated one from the Alexandria database"}, "values": {"sites": {"Au": {"isomer_shift_mm_per_s": null, "quadrupole_splitting_mm_per_s": 0.42, "Vzz_1e21_V_per_m2": 3.47, "asymmetry": 0.92, "Vzz_axis": "along b"}}}, "ground_state": {"method": "r²SCAN", "program": "dft", "energy_above_hull_meV_per_atom": 32, "magnetic_order": "none", "kind_of_order_is_decided_in_this_method": false}, "notes_on_the_results": {"notes": ["The parameters are for atoms at rest. Velocities are for the γ ray of 77.3 keV. The splitting has the sign of eQVzz, for the ground level's tabulated quadrupole moment Q of +547 mb (Stone, IAEA, INDC(NDS)-0833, 2021).", "At Au the isomer shift comes out as +8.52 mm/s.", "At Au, a coarser mesh of k-points changes the quadrupole splitting by 0.03 mm/s.", "By Löwdin's projections in the DFT code, Au's d orbitals hold 9.70 electrons, and dxy + dx²−y² − (dxz + dyz)/2 − dz² is 0.00, with z along the axis of Vzz. These counts move charge from anions to cations, so they compare only between sites with like neighbours, and to about 0.03 electron. A positive imbalance makes Vzz more positive, but uneven p orbitals, which aren't counted, often outweigh it.", "The isomer shift is against a source in Pt, from the density at the nucleus by a straight line that is fitted to the measured shifts of 12 sites. It misses those by nearly a fifth of their range, so the shift isn't given as a value."]}, "run_times": {"this_property": ["r²SCAN single point with electric field gradients (12 atoms, 336 k-points): 32 s on 16 vCPUs (Intel Xeon).", "r²SCAN single point with electric field gradients on a coarser k-mesh as a check (12 atoms, 150 k-points): 1.9 min on 4 vCPUs (Intel Xeon).", "r²SCAN single point (12 atoms, 150 k-points): 31 s on 16 vCPUs (AMD EPYC).", "Together these used 24 vCPU-minutes."]}}